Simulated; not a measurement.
{"formula": "Co3Ga2Al", "space_group": "P4/mmm", "property": "orbital make-up of the electronic states", "method": {"name": "r²SCAN, with Löwdin's projections of the states", "program": "our DFT code", "known_error": "In our tests on 61 crystals, our DFT code and VASP agreed within 0.05 eV on a centre and 1 point on a share nine times in ten, but another choice of orbitals often changes a share by 10 to 60% of itself, and typically moves a centre by 0.1 eV, or by 0.3 for an early metal's d and 0.7 for a metal's p."}, "notes": ["Our DFT code projects the states on free atoms' orbitals, made orthogonal by Löwdin's method, and our own script averages over energy, so counts and shares are approximate.", "A shell's centre is the mean energy of the middle 80% of its filled states, over all its element's atoms, and its marks are the means around their 10% and 90% points. Its count includes its share of the bonds, so a formally empty shell has one too.", "Energies are from the Fermi level, and states are counted down to −12 eV, or −17 for Ga 4s, Ga 4p and Al 3p. A shell may have gaps between its marks, so its centre is a mean and needn't be a level. Weight in a distant band can pull a mark far out, and the centre too.", "Densities of states are of both spins, and are converged to about 5%, except beside narrow peaks and in dips. Those at the Fermi level are averaged over about 0.1 eV, so beside a steep edge they take in its tail.", "The rest of the states lies in shells that aren't named, such as most elements' outer s, or in no orbital, as between the atoms. Most metals' empty p shells aren't projected on, so their neighbours' counts and shares take in part of that weight.", "The remaining notes are on the crystal's structure and ground state.", "r²SCAN can give a metal moments that are too large, or that the real one lacks, and can choose the wrong order."], "values": {"filled_shells": {"Co 3d": {"electrons_per_atom": 8.0, "centre_eV": -1.82, "lower_mark_eV": -3.9, "upper_mark_eV": -0.7}, "Ga 4s": {"electrons_per_atom": 1.0, "centre_eV": -7.8, "lower_mark_eV": -10.9, "upper_mark_eV": -4.4}, "Ga 4p": {"electrons_per_atom": 2.4, "centre_eV": -4.6, "lower_mark_eV": -9.1, "upper_mark_eV": -1.5}, "Al 3p": {"electrons_per_atom": 2.3, "centre_eV": -4.39, "lower_mark_eV": -8.6, "upper_mark_eV": -1.5}}, "states_at_the_fermi_level_per_eV_per_atom": 0.3, "mean_states_per_eV_per_atom_in_ranges_from_the_fermi_level": {"−1.5 to 0 eV": 1.32, "−0.3 to 0 eV": 0.36, "0 to 0.3 eV": 0.26, "0 to 1.5 eV": 0.43}, "shares_at_the_fermi_level_percent": {"Co 3d": 73, "Ga 4p": 12, "Al 3p": 6, "Ga 4s": 1, "the rest": 8}, "states_at_the_fermi_level_per_eV_per_atom_of_its_element": {"Co 3d": 0.44, "Ga 4s": 0.01, "Ga 4p": 0.11, "Al 3p": 0.11}}, "structure": {"cell": {"a": 2.872, "c": 8.395}, "sites": [["Co", "1a", 0, 0, 0], ["Co", "2g", 0, 0, 0.3332], ["Ga", "2h", 0.5, 0.5, 0.168], ["Al", "1d", 0.5, 0.5, 0.5]], "relaxed_in": "r²SCAN", "starting_structure": "a calculated one from the Open Quantum Materials Database"}, "ground_state": {"method": "r²SCAN", "program": "our DFT code", "energy_above_hull_meV_per_atom": 0, "magnetic_order": "antiferromagnetic"}, "notes_on_the_results": {"notes": ["Within 1.5 eV of the Fermi level the density of states, per eV and atom and averaged over about 0.1 eV, is highest (2.37) at −1.35 eV. It stays above half of that from −1.83 to −0.68 eV. Within 1.5 eV of the Fermi level it is lowest (0.23) at +0.30 eV."]}, "run_times": {"this_property": ["Our DFT code, r²SCAN single point with density of states (12 atoms, 432 k-points, 2,116-point k-mesh for the density of states, spin-polarised): 43 s on 16 vCPUs (AMD EPYC)."]}}